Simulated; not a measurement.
{"formula": "SiO2", "space_group": "I-42d", "property": "pair of antisites", "of": {"defect": "O and Si on each other's sites", "charge": 0}, "method": {"name": "r²SCAN supercell, relaxed in a fixed cell", "program": "dft", "known_error": "It wasn't checked against measurement; in seven tests a larger cell changed it by up to 0.34 eV, and may change it by more where the two atoms aren't neighbours or leave their sites."}, "notes": ["Only the neutral defect was calculated, though in a crystal with a gap a charged one may cost less.", "The remaining notes are on the crystal's structure and ground state.", "A real form can lie above another if it is made at high pressure or temperature. DFT can also misrank two forms, as r²SCAN puts rutile above anatase, and hcp Co above bcc.", "The gap in r²SCAN is typically 20 to 30% too narrow, by our tests."], "caution": "The crystal's structure or ground state is in some doubt; see the notes after the results.", "structure": {"cell": {"a": 4.951, "c": 7.315}, "sites": [["Si", "4a", 0, 0, 0], ["O", "8d", 0.0972, 0.25, 0.125]], "relaxed_in": "r²SCAN", "starting_structure": "a calculated one from the Materials Project"}, "values": {"energy_to_exchange_two_nearby_atoms_eV": null}, "ground_state": {"method": "r²SCAN", "program": "dft", "energy_above_hull_meV_per_atom": 6, "magnetic_order": "none"}, "notes_on_the_results": {"notes": ["Its energy isn't settled. Of the 24 atoms over 5.0 Å away, it moves 15 by more than the 0.5 Å that is allowed. The largest such move is O's 1.22 Å, so the supercell may be too small for it, or the crystal unstable. With both atoms back on their own sites, the supercell doesn't return to the crystal's state, but stays 0.26 eV above it. In a supercell of 72 atoms that repeats every 10.1 Å, the calculation gave 16.48 eV for the exchange of O–Si (3.85 Å). Relaxed again without the swap, the supercell stays 0.26 eV above the undistorted crystal, so the swap is set against the undistorted one, with only 0.05 eV taken off for that. A lone swap's energy in this crystal may be very different, so nothing here counts as a value. A learned potential (PET-OMat) finds the crystal itself ready to distort, which may be its own error, so DFT started from the undistorted crystal. Other minima weren't looked for, and one may be lower.", "The remaining notes are on the crystal's structure and ground state.", "The crystal lies 6 meV per atom above another structure of this formula, a measured one (COD 9005017) in space group P3_221."]}, "run_times": {"this_property": ["The learned potential PET-OMat, relaxations of a supercell with an antisite pair, 2 runs (72 atoms): 91 s (1 defect position) and 1.7 min (2 defect positions) on 16 vCPUs (AMD EPYC).", "r²SCAN relaxation in a fixed cell, 4 runs (72 atoms, 9 k-points): from 62 s (15 steps) to 2.8 min (27 steps) on 16 vCPUs (AMD EPYC), summing to 6.8 min.", "r²SCAN single point, 8 runs (72 atoms): from 26 s (18 k-points) to 44 s (9 k-points, spin-polarised) on 16 vCPUs (AMD EPYC), summing to 4.5 min.", "r²SCAN single point, 2 runs (6 atoms): 5 s (6×6×6 k-mesh) and 5 s (108 k-points) on 4 vCPUs (AMD EPYC).", "Together these used 3.9 vCPU-hours.", "Its runs, timed or not, include those on the perfect crystal."]}}